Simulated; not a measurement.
{"formula": "TiW5Cr6", "space_group": "Immm", "property": "Bader charges", "method": {"name": "r²SCAN, with Bader's analysis of the density", "program": "our DFT code", "known_error": "In our tests on over 100 crystals, our DFT code's and VASP's mean charges of an element differed by 0.01 e in the median, and by about 0.3 e at most, in perchlorates, where our DFT code's match a calculation with all the electrons."}, "notes": ["Sites are numbered by element in the order of the structure's list, and are given only where an element's atoms differ by 0.05 e or more.", "A Bader charge is not an oxidation state: in a salt it's usually smaller, and in an alloy it also counts how the atoms share the space.", "Our own script averages the atoms' charges, and gives any maximum of the density on a bond between two like atoms of a non-metal or metalloid to those atoms.", "Electrons between the atoms, as in an electride, count as an atom's unless the density has a maximum there.", "The values leave out spin–orbit coupling.", "The remaining notes are on the crystal's structure and ground state.", "r²SCAN puts the magnetic metals Cr, Fe and Co too low in energy beside many of their compounds, so one that has been made can seem unstable, most of all where that element is among its competing phases.", "r²SCAN can give a metal moments that are too large, or that the real one lacks, and can choose the wrong order."], "caution": "The crystal's structure or ground state is in some doubt; see the notes after the results.", "values": {"mean_charges_e": {"Ti": 1.23, "W": -0.39, "Cr": 0.12}, "charges_of_unlike_sites_e": {"W1": -0.45, "W2": -0.27, "W3": -0.49, "Cr1": 0.06, "Cr2": 0.15}, "mean_basin_volumes_Å3": {"Ti": 9.5, "W": 17.2, "Cr": 11.4}}, "structure": {"cell": {"a": 4.26, "b": 6.027, "c": 12.768}, "sites": [["Ti", "2a", 0, 0, 0], ["W", "2d", 0.5, 0, 0.5], ["W", "4i", 0, 0, 0.3335], ["W", "4j", 0.5, 0, 0.166], ["Cr", "4h", 0, 0.2481, 0.5], ["Cr", "8l", 0, 0.251, 0.1677]], "relaxed_in": "r²SCAN", "starting_structure": "a calculated one from the Alexandria database"}, "ground_state": {"method": "r²SCAN", "program": "our DFT code", "energy_above_hull_meV_per_atom": 147, "magnetic_order": "ferromagnetic", "kind_of_order_is_decided_in_this_method": false}, "notes_on_the_results": {"notes": ["The remaining notes are on the crystal's structure and ground state.", "The magnetic order is undecided, since the lowest states are too close to rank with confidence."]}, "run_times": {"this_property": ["Our DFT code, r²SCAN single point with Bader charges (12 atoms, 540 k-points, spin-polarised): 62 s on 16 vCPUs (AMD EPYC)."]}}